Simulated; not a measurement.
{"material": "amorphous SiO₂/largely crystalline HfO₂ with an oxide layer of Ac, at 3.6×10¹⁴ cations/cm²", "family": "thinner and thicker dipole layers between amorphous silica and largely crystalline hafnia", "design": {"dopant": "Ac", "codopant": null, "share": 50, "cations": 4}, "added_cations_1e14_per_cm2": {"Ac": 3.63}, "method": "Learned potentials made this structure. NEP89 quenched the two films, and PET-MAD relaxed them, and then, with every mass set to 25 u, melted the middle of the stack at 5000 K, held it at 3200 K for 4.5 ps, cooled it to 1400 K in 9 ps and then to 100 K, and relaxed it. r²SCAN at 500 eV (PAW, Γ point, dipole correction) then relaxed it for up to 12 steps, towards 0.12 eV/Å. Atoms tagged 0 stayed where the potentials put them, and those tagged 2 moved as one body. The undoped stacks' and crystalline oxides' values were calculated beforehand in the DFT code, with the same PAW files. A threshold shift is the vacuum step of a blank, which is the same stack with a layer of HfO₂, less this stack's. The blank's layer has as many cations as this one. What HSE06 adds to the blank is taken from a blank with eight. No cell was tested for whether bonds still join the silica to the hafnia.", "check_against_measurements": "At this dose the method failed its check. With La, Al and Y, mean shifts from the blank were 0.165 V off, where predicting no shift gives 0.166, though the three came out in the measured order. From the stack with no layer, which wasn't the check's zero, they were 0.05 V off. The measured values were interpolated or scaled from other doses, and the other elements and quantities are unchecked at this one. No measured shift was compared for Ac.", "limits": "There is no silicon channel, gate metal or fixed charge, and the layer was put at the interface by hand. The potentials have no explicit long-range electrostatics. PET-MAD's energies favour large dipoles more than r²SCAN's do, so it probably exaggerates differences between layers. The slab's free faces can set its gap. The melt's height is fixed by an assumed volume for each oxide, which the added thickness mostly repeats.", "note": "This is one small glass. Its step scatters from glass to glass by 0.6 to 1.2 V, depending on the layer, so only the mean of many is a prediction. A state's shares are as the DFT code divides it among the atoms, and another division would give other shares.", "zero_of_the_shifts": "The blank only adds HfO₂ to HfO₂, which should shift nothing, yet its vacuum step lies 0.21 ± 0.05 V from that of the stack with no layer, for an unknown cause. So the zero of these shifts is unsure by about that much, and those from the blank were mostly more negative than the measured ones.", "threshold_shift_of_all_cells_V": {"mean": -0.321, "standard_error": 0.074, "cells": 128, "mean_from_the_stack_with_no_layer": -0.108}, "r2SCAN": {"vacuum_step_hafnia_less_silica_eV": -1.622, "slab_gap_eV": 4.042, "highest_filled_state_shares": {"Si": 0.04, "O": 0.94, "Hf": 0.0, "Ac": 0.02}, "lowest_empty_state_shares": {"Si": 0.0, "O": 0.39, "Hf": 0.59, "Ac": 0.01}, "threshold_shift_V": 0.091, "largest_force_left_eV_per_angstrom": 0.116, "dopants": {"Ac": {"effective_coordination_number": 5.12, "oxygen_bond_angstrom": 2.496, "share_of_its_oxygens_on_Si": 0.35, "share_of_its_oxygens_on_Hf": 0.85}}, "Si_O_Si_bridges": 44, "oxygens_on_one_Si": 8, "O_O_bonds": 0}, "structure_from_the_learned_potentials": {"cell_angstrom": [10.5, 10.5, 28.0], "elements": "Si O O Si O O O O O O O O O O Si O O O O Si O Si O Si O O O Si O O Si O Si Si O O O O O Si O O Si Si Si Si Si O O O O O O Si Si O O O Si Si Si Si O O O O O O Si Si O O O O Hf O O Hf Hf O O Hf O O O O O Hf Hf O O Hf Hf O O Hf O O O O O Hf O O O Hf Hf Hf O O Hf O O O Hf O O O O O O O O Hf O Hf Hf Hf Hf O O O O O O O O Hf Hf Hf Hf O O O Ac Ac O O O O Ac Ac O O", "tags": "1001111100110100100000001010110110011001000101000001100100111100111110012212212222211111122211212111212122211212122211221122112121112212122211111111111111", "positions_angstrom": [[5.49, 5.198, 9.798], [6.033, 1.217, 6.215], [3.886, 8.082, 8.531], [3.112, 3.316, 10.933], [3.828, 1.53, 14.591], [1.038, 6.479, 11.751], [9.957, 10.492, 10.053], [6.99, 4.873, 10.344], [4.447, 2.524, 7.942], [1.002, 2.716, 5.178], [3.483, 2.913, 12.451], [7.718, 2.743, 11.663], [8.086, 0.843, 7.901], [1.608, 7.945, 9.727], [3.244, 1.565, 8.471], [6.092, 9.52, 7.747], [1.688, 4.075, 11.066], [9.304, 9.105, 7.95], [6.905, 5.936, 5.944], [1.547, 9.244, 5.782], [5.449, 5.414, 8.194], [9.769, 4.477, 8.411], [0.288, 3.91, 7.31], [2.596, 6.413, 5.905], [8.886, 8.863, 11.958], [10.462, 9.365, 5.503], [7.538, 9.71, 10.023], [6.982, 0.121, 6.917], [2.637, 3.751, 14.997], [4.354, 4.141, 10.301], [2.14, 1.703, 5.793], [9.536, 4.672, 11.591], [4.878, 7.978, 11.198], [4.805, 9.402, 8.718], [7.857, 9.764, 5.849], [8.964, 3.438, 9.351], [3.355, 7.955, 11.848], [8.753, 5.523, 7.72], [1.642, 5.239, 5.307], [3.776, 3.067, 14.045], [5.622, 3.816, 6.042], [9.032, 7.354, 5.886], [8.516, 5.862, 6.156], [9.911, 0.545, 14.252], [4.952, 2.414, 6.391], [10.094, 9.897, 11.567], [9.152, 8.893, 6.314], [4.192, 6.049, 5.885], [2.104, 0.169, 5.241], [2.278, 7.878, 5.2], [9.487, 4.816, 5.296], [2.883, 2.004, 9.987], [0.965, 9.077, 11.959], [5.515, 5.344, 6.558], [2.284, 7.912, 8.282], [4.992, 9.353, 10.32], [2.138, 6.531, 7.46], [2.01, 1.713, 7.429], [8.714, 10.21, 9.001], [1.811, 7.84, 11.314], [0.482, 5.151, 10.966], [8.263, 3.912, 10.77], [3.814, 0.082, 8.309], [1.738, 9.137, 7.385], [0.187, 5.404, 9.408], [10.047, 0.612, 12.631], [5.007, 6.579, 10.454], [6.889, 0.066, 12.552], [7.323, 9.354, 11.64], [0.465, 4.179, 5.72], [3.65, 2.209, 5.443], [6.28, 8.114, 12.022], [7.428, 10.128, 22.756], [2.18, 3.117, 22.773], [2.064, 8.447, 18.456], [2.181, 10.122, 22.761], [4.624, 6.614, 22.822], [2.603, 5.729, 15.921], [6.053, 3.118, 21.281], [9.868, 3.121, 22.819], [7.428, 3.125, 22.749], [0.808, 10.123, 21.289], [9.87, 6.625, 22.813], [1.004, 5.959, 14.669], [3.694, 5.67, 17.759], [4.061, 8.43, 18.444], [7.398, 7.29, 14.98], [4.77, 10.208, 17.491], [0.061, 5.045, 18.607], [2.18, 6.625, 22.771], [4.624, 3.112, 22.817], [0.81, 3.124, 21.298], [2.382, 1.096, 15.984], [8.803, 10.499, 18.758], [10.193, 4.872, 21.004], [8.702, 8.318, 18.859], [2.216, 8.37, 20.809], [9.35, 8.413, 16.949], [5.845, 10.436, 19.185], [6.175, 3.168, 19.062], [7.465, 8.372, 20.804], [6.4, 5.531, 14.901], [10.191, 8.374, 20.998], [0.76, 1.82, 16.915], [2.22, 4.875, 20.816], [8.723, 8.373, 22.386], [3.472, 1.365, 22.394], [10.404, 1.386, 18.632], [0.896, 10.044, 19.107], [7.466, 4.88, 20.8], [5.19, 7.013, 17.431], [4.623, 10.115, 22.82], [0.973, 6.782, 19.154], [9.869, 10.123, 22.812], [8.719, 1.372, 22.383], [7.463, 1.373, 20.798], [5.377, 8.827, 16.157], [6.053, 6.254, 19.166], [10.192, 1.376, 20.999], [4.937, 1.366, 20.998], [6.442, 5.295, 16.858], [9.128, 4.842, 17.244], [4.942, 4.869, 21.006], [3.472, 8.364, 22.395], [8.79, 2.655, 18.55], [7.438, 4.876, 18.591], [8.72, 4.872, 22.386], [7.451, 8.988, 16.001], [6.054, 10.118, 21.287], [0.836, 3.173, 19.246], [2.708, 9.931, 16.935], [6.694, 0.525, 16.778], [2.216, 1.377, 20.81], [4.94, 8.366, 21.004], [3.868, 1.628, 17.391], [7.43, 6.624, 22.765], [8.862, 9.881, 14.729], [0.811, 6.623, 21.294], [6.059, 6.619, 21.292], [3.475, 4.866, 22.4], [7.242, 1.323, 18.598], [8.876, 6.338, 19.163], [7.02, 8.218, 17.879], [0.892, 0.126, 14.804], [0.213, 8.103, 14.977], [10.127, 4.043, 15.236], [4.495, 6.342, 15.419], [7.88, 4.34, 14.45], [5.204, 3.855, 14.178], [9.26, 1.923, 14.696], [6.962, 2.056, 13.679], [3.494, 3.591, 18.755], [1.369, 4.66, 17.18], [1.81, 7.5, 16.676]]}, "structure_after_r2SCAN": {"cell_angstrom": [10.5, 10.5, 28.0], "elements": "Si O O Si O O O O O O O O O O Si O O O O Si O Si O Si O O O Si O O Si O Si Si O O O O O Si O O Si Si Si Si Si O O O O O O Si Si O O O Si Si Si Si O O O O O O Si Si O O O O Hf O O Hf Hf O O Hf O O O O O Hf Hf O O Hf Hf O O Hf O O O O O Hf O O O Hf Hf Hf O O Hf O O O Hf O O O O O O O O Hf O Hf Hf Hf Hf O O O O O O O O Hf Hf Hf Hf O O O Ac Ac O O O O Ac Ac O O", "tags": "1001111100110100100000001010110110011001000101000001100100111100111110012212212222211111122211212111212122211212122211221122112121112212122211111111111111", "positions_angstrom": [[5.528, 5.217, 9.794], [6.033, 1.217, 6.215], [3.886, 8.082, 8.531], [3.122, 3.372, 10.904], [4.514, 1.84, 14.456], [1.107, 6.45, 11.706], [10.067, 10.469, 9.97], [6.995, 4.786, 10.33], [4.447, 2.524, 7.942], [1.002, 2.716, 5.178], [3.559, 3.098, 12.429], [7.811, 2.697, 11.694], [8.086, 0.843, 7.901], [1.628, 7.951, 9.727], [3.244, 1.565, 8.471], [6.092, 9.52, 7.747], [1.646, 4.029, 11.037], [9.304, 9.105, 7.95], [6.905, 5.936, 5.944], [1.547, 9.244, 5.782], [5.449, 5.414, 8.194], [9.769, 4.477, 8.411], [0.288, 3.91, 7.31], [2.596, 6.413, 5.905], [9.041, 8.962, 11.962], [10.462, 9.365, 5.503], [7.594, 9.838, 10.111], [6.982, 0.121, 6.917], [3.129, 3.894, 15.001], [4.287, 4.271, 10.243], [2.14, 1.703, 5.793], [9.547, 4.715, 11.556], [4.996, 8.025, 11.204], [4.805, 9.402, 8.718], [7.857, 9.764, 5.849], [9.003, 3.422, 9.354], [3.451, 7.9, 11.82], [8.753, 5.523, 7.72], [1.642, 5.239, 5.307], [4.215, 3.347, 13.892], [5.622, 3.816, 6.042], [9.032, 7.354, 5.886], [8.516, 5.862, 6.156], [10.46, 0.914, 14.032], [4.952, 2.414, 6.391], [10.258, 9.947, 11.508], [9.152, 8.893, 6.314], [4.192, 6.049, 5.885], [2.104, 0.169, 5.241], [2.278, 7.878, 5.2], [9.487, 4.816, 5.296], [2.927, 2.026, 9.993], [1.104, 9.075, 11.952], [5.515, 5.344, 6.558], [2.284, 7.912, 8.282], [5.021, 9.385, 10.31], [2.138, 6.531, 7.46], [2.01, 1.713, 7.429], [8.747, 10.232, 9.009], [1.898, 7.804, 11.3], [0.49, 5.156, 10.92], [8.293, 3.87, 10.783], [3.814, 0.082, 8.309], [1.738, 9.137, 7.385], [0.199, 5.429, 9.368], [10.39, 0.772, 12.414], [5.218, 6.65, 10.445], [7.142, 0.09, 12.802], [7.471, 9.461, 11.746], [0.465, 4.179, 5.72], [3.65, 2.209, 5.443], [6.372, 8.236, 12.057], [8.016, 10.423, 22.602], [2.768, 3.412, 22.62], [2.652, 8.748, 18.346], [2.768, 10.416, 22.608], [5.211, 6.909, 22.669], [3.159, 5.995, 15.808], [6.64, 3.412, 21.128], [10.455, 3.416, 22.666], [8.015, 3.419, 22.596], [1.395, 10.417, 21.136], [10.457, 6.919, 22.66], [1.663, 6.359, 14.523], [4.271, 5.969, 17.648], [4.633, 8.781, 18.299], [7.92, 7.559, 14.776], [5.321, 10.522, 17.307], [0.597, 5.335, 18.463], [2.768, 6.919, 22.618], [5.212, 3.407, 22.664], [1.397, 3.418, 21.145], [2.943, 1.495, 15.807], [9.362, 10.775, 18.592], [10.781, 5.167, 20.85], [9.3, 8.603, 18.662], [2.804, 8.664, 20.656], [9.963, 8.665, 16.78], [6.409, 10.737, 19.012], [6.755, 3.465, 18.916], [8.052, 8.666, 20.651], [6.857, 5.844, 14.69], [10.779, 8.668, 20.844], [1.305, 2.099, 16.774], [2.807, 5.169, 20.663], [9.31, 8.667, 22.233], [4.06, 1.659, 22.241], [10.966, 1.681, 18.477], [1.474, 10.341, 18.966], [8.054, 5.174, 20.647], [5.75, 7.323, 17.286], [5.211, 10.409, 22.666], [1.526, 7.086, 19.018], [10.457, 10.417, 22.659], [9.307, 1.667, 22.23], [8.051, 1.668, 20.644], [5.962, 9.14, 16.01], [6.626, 6.585, 19.028], [10.78, 1.67, 20.846], [5.524, 1.66, 20.845], [6.971, 5.639, 16.687], [9.652, 5.112, 17.121], [5.529, 5.163, 20.853], [4.06, 8.659, 22.242], [9.359, 2.917, 18.392], [7.97, 5.192, 18.409], [9.307, 5.167, 22.233], [8.052, 9.22, 15.788], [6.642, 10.413, 21.134], [1.398, 3.462, 19.102], [3.221, 10.253, 16.703], [7.235, 0.886, 16.586], [2.804, 1.672, 20.656], [5.528, 8.661, 20.851], [4.421, 1.932, 17.24], [8.017, 6.918, 22.612], [9.52, 10.233, 14.682], [1.398, 6.918, 21.141], [6.646, 6.913, 21.139], [4.063, 5.16, 22.246], [7.812, 1.606, 18.417], [9.432, 6.632, 19.02], [7.623, 8.491, 17.682], [1.512, 0.637, 14.483], [1.06, 8.619, 14.909], [10.595, 4.458, 15.004], [5.018, 6.676, 15.301], [8.251, 4.544, 14.42], [5.568, 4.241, 13.874], [9.82, 2.298, 14.441], [7.289, 2.178, 13.892], [4.05, 3.88, 18.633], [1.882, 4.988, 17.042], [2.47, 7.762, 16.615]]}, "run_times": ["melt and quench of 2 cells with the learned potential PET-MAD, 64 runs (154 atoms): 1,925 to 4,629 s each on 4 vCPUs (AMD EPYC, Intel Xeon).", "r²SCAN relaxation, 128 runs (154 atoms): 229 to 1,231 s each on 16 vCPUs (AMD EPYC, Intel Xeon).", "HSE06 single point, 4 runs (154 atoms): 626 to 1,275 s each on 16 vCPUs (AMD EPYC)."]}